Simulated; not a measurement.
{"formula": "LaAl12O19", "space_group": "P6_3mc", "property": "magnetic ground state among collinear orders", "method": {"name": "r²SCAN", "program": "dft", "known_error": "On oxides and halides that come out as metals without a U in our tests, it told rightly whether a magnet has a net moment or is an antiferromagnet in 25 of 44, and gave moments to 32 of 38 that have no magnetic order. Its competing phases and elements may have used one too. Put on one zero, their energies agreed within 0.13 meV per atom in nine of ten, but about one magnetic run in fifty ended in another state."}, "notes": ["The moments are spins alone, and a site's is that within a sphere whose radius is about 0.4 of its atom's shortest bond.", "The polarisation is averaged over about 0.1 eV.", "Without a U, r²SCAN can turn an insulating oxide or halide with moments into a metal.", "r²SCAN can give a metal moments that are too large, or that the real one lacks, and can choose the wrong order."], "caution": "Some of these results are doubtful; see the notes after them.", "structure": {"cell": {"a": 5.584, "c": 22.158}, "sites": [["La", "2b", "1/3", "2/3", -0.0001], ["Al", "2a", 0, 0, 0.0149], ["Al", "2a", 0, 0, 0.2513], ["Al", "2b", "1/3", "2/3", 0.2781], ["Al", "2b", "1/3", "2/3", 0.4416], ["Al", "2b", "1/3", "2/3", 0.5612], ["Al", "2b", "1/3", "2/3", 0.7244], ["Al", "6c", 0.1673, 0.8327, 0.8593], ["Al", "6c", 0.1692, 0.8308, 0.1438], ["O", "2a", 0, 0, 0.1019], ["O", "2a", 0, 0, 0.3968], ["O", "2b", "1/3", "2/3", 0.1956], ["O", "2b", "1/3", "2/3", 0.8069], ["O", "6c", 0.1545, 0.8455, 0.6985], ["O", "6c", 0.1557, 0.8443, 0.3023], ["O", "6c", 0.1815, 0.8185, 0.5022], ["O", "6c", 0.4968, 0.5032, 0.1028], ["O", "6c", 0.4969, 0.5031, 0.9002]], "relaxed_in": "r²SCAN", "starting_structure": "a calculated one from the Materials Project"}, "values": {"magnetic_order": "ferromagnetic", "kind_of_order_is_decided_in_this_method": false, "net_moment_μB_per_formula_unit": 0.66, "magnetisation_T": 0.026, "site_moments_μB": {"La": 0.33}, "spin_polarisation_at_fermi_level_percent": 80, "list_of_orders_from_another_structure_or_filling": [{"order": "parallel spins", "energy_meV_per_magnetic_atom": 0}, {"order": "spins opposed in none of the La–La pairs at 5.57 Å, none at 5.62 Å and all at 11.53 Å", "energy_meV_per_magnetic_atom": 0.0}, {"order": "spins opposed in none of the La–La pairs at 5.57 Å, none at 5.62 Å and half at 11.53 Å", "energy_meV_per_magnetic_atom": 0.0}, {"order": "spins opposed in all of the La–La pairs at 5.57 Å, none at 5.62 Å and all at 11.53 Å", "energy_meV_per_magnetic_atom": 3.2}]}, "ground_state": {"method": "r²SCAN", "program": "dft", "energy_above_hull_meV_per_atom": 68}, "notes_on_the_results": {"notes": ["By their coarse meshes of k-points, the list's energies can be several meV off.", "The runs in the list of orders had another structure, spin state or filling of the orbitals than the ground state, so their energies don't measure the coupling of its spins.", "The magnetic order is undecided, since the lowest states are too close to rank with confidence. One of them has opposed spins and no net moment, and the values are for another. The pairs that O bridges at over 140° are La–O–La at 5.58 Å (174°).", "No state is clearly lower than this one, of those found from 14 collinear starts. The list's distances and energies, per La, are from rougher runs with fewer k-points, on one structure close to the final one. With the two compared states relaxed and with the full k-points, the best other state (spins opposed in all of the pairs at 5.57 Å, none at 5.62 Å and half at 11.53 Å) lies 0.7 meV per La lower. That is so slight that parallel spins are shown by convention. The list leaves out further states, from +9.5 up.", "Parallel spins gain 28 meV per La on leaving the crystal's symmetry, under which the electrons share a degenerate level's orbitals equally. That comes from filling some of those orbitals rather than others, together with the distortion, and mostly from the filling if the atoms hardly move.", "A distortion to a lower symmetry strains the crystal by up to 0.6% and shifts atoms by up to 0.08 Å, which is averaged out in the structure that is given. Before that averaging, La has 12 O at 2.71 to 2.84 Å.", "The ground state's Fermi level lies about 0.8 eV above a gap of about 5.7 eV, with 2 electrons between them for every 64 atoms."]}}